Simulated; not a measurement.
{"formula": "K2Mg(CO3)2", "space_group": "R-3m", "property": "band gap under pressure", "method": {"name": "r²SCAN, from cells of slightly less and more volume with the shape and atoms relaxed, at 0 K", "program": "dft", "known_error": "In our tests of r²SCAN on nine mostly stiff crystals without moments, the gap's dE/d ln V was on average 1.0 eV from the measured one and its dE/dP 7 meV per GPa, though a soft crystal's error per GPa can be many times that."}, "notes": ["The remaining notes are on the crystal's structure and ground state.", "The gap in r²SCAN is typically 20 to 30% too narrow, by our tests."], "caution": "Some of these results are doubtful; see the notes after them.", "structure": {"cell": {"a": 5.154, "c": 17.184}, "sites": [["K", "6c", 0, 0, 0.2103], ["Mg", "3a", 0, 0, 0], ["C", "6c", 0, 0, 0.404], ["O", "18h", 0.1443, 0.8557, 0.5947]], "relaxed_in": "r²SCAN", "starting_structure": "a calculated one from the Materials Project"}, "values": {"gap_slope_with_pressure_meV_per_GPa": -3.3, "gap_slope_with_log_volume_eV": 0.18, "least_direct_gap_slope_with_log_volume_eV": 0.18, "hydrostatic_bulk_modulus_GPa": 55.1}, "measured": ["The measured bulk modulus is 57 GPa, at room temperature, by x-ray diffraction under pressure, on a single crystal (Golubkova et al., 2015).", "A bulk modulus that is fitted to volumes under pressure depends on how fast the fit lets it rise with pressure, and can be off by several per cent. At room temperature it also tends to lie below its value at 0 K."], "ground_state": {"method": "r²SCAN", "program": "dft", "energy_above_hull_meV_per_atom": 0, "band_gap_eV": 4.9, "magnetic_order": "none"}, "notes_on_the_results": {"notes": ["With 2% less and more volume (steps of 0.02 in ln V), and the shape and atoms relaxed, the pressure changes by +1.16 and −1.04 GPa, which is a bulk modulus of 55.1 GPa. Each 1% of volume changes a by 0.14% and c by 0.73%.", "The r²SCAN gap changes by −5 meV when squeezed and by +2 meV when stretched, so dE/d ln V is 0.18 eV and dE/dP is −3.3 meV per GPa. The two sides differ, so that slope is rough.", "The gap stays direct, so the least direct gap has nearly the same slope.", "A slope of under 1 eV in the volume is within the method's error, so even its sign is unsure."]}, "run_times": {"this_property": ["r²SCAN relaxation in a fixed cell, 5 runs (11 atoms, 320 k-points): from 6 s (4 steps) to 16 s (2 steps) on 16 vCPUs, summing to 46 s.", "r²SCAN single point with band energies, 3 runs (11 atoms, 108 k-points, bands at 39 k-points): 7 to 10 s each on 4 vCPUs (AMD EPYC), summing to 27 s.", "Together these used 14 vCPU-minutes."]}}